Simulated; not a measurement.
{"formula": "MgCd2ZnTe4", "space_group": "I-4", "property": "point defect", "of": {"defect": "Al on Zn's site"}, "method": {"name": "HSE06 supercell at one k-point, with the atoms held where r²SCAN+rVV10 left them after a search in PBEsol, and corrected for its size", "program": "VASP 6.6.1, with our DFT code for the band gap and the permittivities, and pydefect 0.10.1 for the correction", "known_error": "Twenty donors' levels were 0.13 eV from measured ones on average, but the eight deeper than 0.1 eV were 0.3 off and the worst 1.2."}, "notes": ["Charges from +1 to −1 were calculated, in a supercell of 48 atoms whose images lie 11.9 Å apart. There, at one mean-value k-point, away from Γ, VASP relaxed ten defect structures with PBEsol, and then, with r²SCAN+rVV10, the best at each charge that the defect held. A relaxation stops, often at its first step in the second functional, once it is predicted to gain under 4 meV more in the first or 8 meV in the second, and that gain is counted. One that runs out of steps may have up to 50 meV left. The size correction (after Kumagai and Oba) uses a static permittivity of 9.5 to 9.6 by axis.", "Only the nearest neighbours are listed, so longer bonds may be left out.", "A shallow level's depth isn't the hybrid's own, since the model takes its mass and permittivity from the study in r²SCAN.", "The remaining notes are on the crystal's structure and ground state.", "The gap in r²SCAN+rVV10 is typically 20 to 30% too narrow, by our tests.", "With spin–orbit coupling a gap in r²SCAN+rVV10 is usually too narrow, so it needn't be nearer the real one than the gap without."], "values": {"host_band_gap_eV": 2.14, "stable_charges": [1, 0], "transition_levels": [{"charges": "+1/0", "above_valence_band_eV": 2.12, "below_conduction_band_eV": 0.02, "kind": "shallow donor"}]}, "structure": {"cell": {"a": 6.387, "c": 12.766}, "sites": [["Mg", "2a", 0, 0, 0], ["Cd", "2b", 0, 0, 0.5], ["Cd", "2c", 0, 0.5, 0.25], ["Zn", "2d", 0, 0.5, 0.75], ["Te", "8g", 0.2345, 0.2593, 0.8711]], "relaxed_in": "r²SCAN+rVV10", "starting_structure": "a calculated one from the Open Quantum Materials Database"}, "ground_state": {"method": "r²SCAN+rVV10", "program": "our DFT code", "energy_above_hull_meV_per_atom": 8, "magnetic_order": "none"}, "notes_on_the_results": {"notes": ["VASP then ran HSE06 on three of the defect's structures and on the perfect cell, with the atoms held. Those are the states that were stable in r²SCAN or might become so, and the hybrid hasn't tested any other charge. The valence-band top is the perfect cell's highest level, moved by r²SCAN's step from its k-point to the true top, and the gap of 2.1 eV is HSE06's by our DFT code. These values leave out spin–orbit coupling, which narrows the ground state's gap by 0.26 eV.", "As the Fermi level rises through the gap, the defect's charge goes from +1 to 0. (+1/0) is shallow: no deeper state of its electron was found, and a hydrogen-like model with a calculated band mass of 0.14 free-electron masses binds it by roughly 0.021 eV. No negative state was found to be stable in the gap (though the crossing (+1/−1) lies only 0.21 eV inside the conduction band).", "Counting from the valence-band top, the study from r²SCAN+rVV10's energies, in the same gap, has (+1/0) shallow, about 0.021 eV from the conduction-band bottom by a hydrogen-like model.", "At a charge of +1, it has 4 Te at 2.65 Å, where Zn had 4 Te at 2.64 Å."]}, "run_times": {"this_property": ["Our DFT code, r²SCAN single point, 2 runs (8 atoms): 14 s (128 k-points) and 20 s (32 k-points) on 4 vCPUs.", "Our DFT code, r²SCAN single point with band energies (8 atoms, 32 k-points, bands at 49 k-points): 5 s on 16 vCPUs (AMD EPYC).", "Our DFT code, r²SCAN single point with band energies, 2 runs (8 atoms): 6 s (75 k-points, bands at 4 k-points) and 12 s (32 k-points, bands at 13 k-points) on 4 vCPUs.", "Our DFT code, HSE06 single point with band energies (8 atoms, 32 k-points, bands at 1 k-point): 43 s on 16 vCPUs (Intel Xeon).", "Our DFT code, r²SCAN DFPT Γ-point phonons, permittivity and Born charges with their ground state (8 atoms, 75 k-points, 7×7×7 k-mesh for the density and further k-points of its own for the field's response): 3.4 min on 4 vCPUs (Intel Xeon 6975P-C).", "pydefect, finite-size charge corrections, 17 runs: 1 to 3 s each on 4 vCPUs (Intel Xeon), summing to 34 s.", "Its runs, timed or not, include those on the perfect crystal, and the semilocal search for the defect's structures."]}}